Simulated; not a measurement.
{"formula": "CaNiAgGe2", "space_group": "I-4m2", "property": "plasma frequency and Fermi velocity", "method": {"name": "r²SCAN", "program": "The DFT code and BoltzTraP2 26.3.1", "known_error": "In our tests on 28 metals, its plasma frequencies missed the measured ones by 13% in the median and were mostly too high, most of all in the magnets Fe and FeSn, at 1.7 and 2.6 times the measured."}, "notes": ["BoltzTraP2 interpolated the bands from 525 irreducible k-points. The sums over the Fermi surface are at 300 K, without spin–orbit coupling. The plasma frequency is Drude's, unscreened. All electrons are taken to have one mean free path λ, which isn't calculated. Correlations that make electrons heavier are left out."], "values": {"plasma_frequency_eV": 5.1, "rms_fermi_velocity_1e5_m_per_s": 5.76, "resistivity_times_mean_free_path_1e-16_ohm_m2": 11.8, "lowest_plasma_frequency_eV": 4.74, "highest_plasma_frequency_eV": 5.76, "resistivity_times_mean_free_path_along_best_axis_1e-16_ohm_m2": 10.2, "resistivity_times_mean_free_path_along_worst_axis_1e-16_ohm_m2": 12.7}, "structure": {"cell": {"a": 4.225, "c": 10.275}, "sites": [["Ca", "2a", 0, 0, 0], ["Ni", "2c", 0, 0.5, 0.25], ["Ag", "2d", 0, 0.5, 0.75], ["Ge", "4e", 0, 0, 0.3792]], "relaxed_in": "r²SCAN", "starting_structure": "a calculated one from the Open Quantum Materials Database"}, "ground_state": {"method": "r²SCAN", "program": "dft", "energy_above_hull_meV_per_atom": 114, "magnetic_order": "none"}, "notes_on_the_results": {"notes": ["The plasma frequency is 4.74 eV in the ab plane and 5.76 along c, with a root mean square of 5.10. On their own k-mesh, these sums have 0.55 states per eV and atom at the Fermi level.", "The resistivity times λ is 12.7 × 10⁻¹⁶ Ω m² in the ab plane and 10.2 along c, with a harmonic mean of 11.8."]}, "run_times": {"this_property": ["r²SCAN single point with band energies, 4 runs (5 atoms, 512 k-points): from 9 s (bands at 89 k-points) to 31 s (bands at 320 k-points) on 4 vCPUs, summing to 88 s.", "r²SCAN single point with band energies (5 atoms, 512 k-points, bands at 525 k-points): 22 s on 16 vCPUs (Intel Xeon).", "BoltzTraP2, band interpolation and Boltzmann transport, 3 runs (5 atoms, 4 bands): from 8 s (89 irreducible k-points) to 9 s (525 irreducible k-points) on 4 vCPUs (Intel Xeon), summing to 26 s.", "Together these used 13 vCPU-minutes."]}}